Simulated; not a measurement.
{"formula": "GaSe", "space_group": "P6_3mc", "property": "point defect", "of": {"defect": "Ga vacancy", "site": ["Ga", "2a", 0, 0, 0.0756]}, "method": {"name": "r²SCAN+rVV10 supercell at one k-point, searched from several starting structures in PBEsol, corrected for its size, and set against HSE06's band edges", "program": "VASP 6.6.1, with our DFT code for the band edges and the permittivity, and pydefect 0.10.1 for the correction"}, "notes": ["Only the nearest neighbours are listed, so longer bonds may be left out.", "The remaining notes are on the crystal's structure and ground state.", "The gap in r²SCAN+rVV10 is typically 20 to 30% too narrow, by our tests."], "caution": "Some of these results are doubtful; see the notes after them.", "structure": {"cell": {"a": 3.755, "c": 32.175}, "sites": [["Ga", "2a", 0, 0, 0], ["Ga", "2a", 0, 0, 0.0756], ["Ga", "2b", "1/3", "2/3", 0.2496], ["Ga", "2b", "1/3", "2/3", 0.3252], ["Se", "2a", 0, 0, 0.2137], ["Se", "2a", 0, 0, 0.3612], ["Se", "2b", "1/3", "2/3", 0.464], ["Se", "2b", "1/3", "2/3", 0.6116]], "relaxed_in": "r²SCAN+rVV10", "starting_structure": "a measured one from the Crystallography Open Database"}, "values": {"host_band_gap_eV": 1.86, "stable_charges": null, "transition_levels": [{"charges": "0/-1", "above_valence_band_eV": null, "below_conduction_band_eV": null}], "formation_energy_with_fermi_level_at_valence_band_top_eV": {"+1": 2.22, "0": null, "-1": 2.25}, "formation_energy_with_fermi_level_in_mid_gap_eV": null, "growth_for_these_energies": {"favours_the_defect": "most", "chemical_potentials_from_elements_at_0_K_eV": {"Ga": -0.59}, "in_equilibrium_with": ["solid Ga₂Se₃ from the Materials Project"]}, "opposite_growth": {"chemical_potentials_from_elements_at_0_K_eV": {"Ga": 0.0}, "in_equilibrium_with": ["elemental Ga"], "adds_to_formation_energy_eV": 0.59}}, "ground_state": {"method": "r²SCAN+rVV10", "program": "our DFT code", "energy_above_hull_meV_per_atom": 0, "magnetic_order": "none"}, "notes_on_the_results": {"notes": ["Charges from +3 to −1 were calculated, in a supercell of 144 atoms whose images lie 11.3 Å apart. There, at one mean-value k-point, away from Γ, VASP relaxed 17 defect structures with PBEsol, and then, with r²SCAN+rVV10, the best at each charge that the defect held. A relaxation stops, often at its first step in the second functional, once it is predicted to gain under 4 meV more in the first or 8 meV in the second, and that gain is counted. One that runs out of steps may have up to 50 meV left. The size correction (after Kumagai and Oba) uses a static permittivity taken as 6.0 to 10.3 by axis. In our DFT code's perturbation theory with r²SCAN a polar vibration is too near zero in frequency to fix the permittivity, and that vibration is taken as real and very soft. Of three sites it is on the one that is lowest at a charge of +1, by 0.00 and 0.01 eV in PBEsol. Its other charges were started only there, and on another site its levels may differ. Of the four sites that Ga has, only three were calculated.", "Aligned by the mean electrostatic potential, HSE06's valence-band top lies 0.19 eV below r²SCAN+rVV10's, and its conduction-band bottom 0.26 eV above r²SCAN+rVV10's, whose gap is 1.42 eV with the supercell's settings. Unless it is said below, a deep level stays put while those edges move, so its depth changes by that edge's shift.", "It isn't known whether the defect can turn positive.", "At a charge of −1, its nearest Ga (at first 2.43 Å away) moves about 0.7 Å inwards, and its 3 nearest Se (at first 2.46 Å away) move by up to 0.1 Å outwards and 0.6 Å inwards.", "At a charge of +1 it or the atoms near it can rearrange, but the best such structure that was found misses being stable by 0.03 eV where it comes nearest: one Se atom nearby moves 1.2 Å towards the site, and then has 3 Ga at 2.53 Å.", "The charge +1 would be stable if its energy weren't taken to move with the valence-band top from r²SCAN to HSE06. In our runs HSE06 gave about two thirds of such defects a positive charge, so any level near that band may be wrong, and +1 may be stable. The hole at a charge of 0 may then be deep, so that charge's energy and levels aren't settled. That charge may be the lowest in mid-gap, so the energy there isn't settled. A separate search, for the crystal's doping limits, found this defect lower, with a formation energy at the valence-band top of 3.78 eV at a charge of −2 and 5.34 eV at −3, though perhaps on another site. So a stable charge or a level may be missing or wrong here.", "These numbers aren't settled, and are only for information. The charges that came out stable are 0 and −1. With the Fermi level at the valence-band top, the formation energy came out at 2.19 eV at a charge of 0. Counted from the valence-band top, the runs put the level (0/−1) at 0.06 eV. In mid-gap the formation energy came out at 1.32 eV."], "on_the_method": {"known_error": "This sort of defect wasn't checked systematically, but donors' levels deeper than 0.1 eV were 0.4 eV from measured ones on average, and anion vacancies' 0.6 eV; formation energies were 0.5 eV off for Schottky and Frenkel pairs, nearly all in halides, and a like calculation of neutral oxygen vacancies was 0.8 eV off."}}, "run_times": {"this_property": ["Our DFT code, r²SCAN single point, 2 runs (16 atoms): 11 s (36 k-points) and 18 s (200 k-points) on 4 vCPUs (AMD EPYC).", "Our DFT code, r²SCAN single point with band energies, 2 runs (16 atoms, 36 k-points): 21 s (bands at 42 k-points) and 29 s (bands at 3 k-points) on 4 vCPUs.", "Our DFT code, HSE06 single point with band energies (16 atoms, 49 k-points, bands at 3 k-points): 3.7 min on 16 vCPUs (Intel Xeon).", "Our DFT code, r²SCAN single point with band energies (16 atoms, 64 k-points, bands at 4 k-points): 18 s on 4 vCPUs (Intel Xeon 6975P-C).", "Our DFT code, r²SCAN DFPT Γ-point phonons, permittivity and Born charges with their ground state (16 atoms, 64 k-points, 288-point k-mesh for the density and further k-points of its own for the field's response): 3.0 min on 16 vCPUs (AMD EPYC).", "pydefect, finite-size charge corrections, 16 runs: 2 to 4 s each on 4 vCPUs, summing to 39 s.", "Its runs, timed or not, include those on the perfect crystal, and any on an element, but not those behind its hull of competing phases."]}}